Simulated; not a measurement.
{"material": "amorphous SiO₂/largely crystalline HfO₂ with an oxide layer of 50% Al and 50% Lu", "family": "dipole layers between amorphous silica and largely crystalline hafnia", "design": {"dopant": "Al", "codopant": "Lu", "share": 50}, "added_cations_1e14_per_cm2": {"Al": 3.63, "Lu": 3.63}, "method": "Learned potentials made this structure. NEP89 quenched the two films, and PET-MAD relaxed them, and then, with every mass set to 25 u, melted the middle of the stack at 5000 K, held it at 3200 K for 4.5 ps, cooled it to 1400 K in 9 ps and then to 100 K, and relaxed it. r²SCAN at 500 eV (PAW, Γ point, dipole correction) then relaxed it for up to 12 steps, towards 0.12 eV/Å. Atoms tagged 0 stayed where the potentials put them, and those tagged 2 moved as one body. The undoped stacks' and crystalline oxides' values were calculated beforehand in the DFT code, with the same PAW files. A threshold shift is the vacuum step of a blank, which is the same stack with a layer of HfO₂, less this stack's.", "check_against_measurements": "This method missed its check: for six elements, differences between mean shifts were 0.32 V off, where 0.25 was allowed and predicting no change gives 0.44. That supports a large change's direction, and not its size. The other quantities are unchecked. Measured with Al alone, in other stacks: +40 mV for each 10¹⁴/cm² (Suarez-Segovia et al., IEEE Electron Device Letters), and +0.12 V for 0.56 nm of its oxide (Zheng et al., IEEE Transactions on Electron Devices, 2022). No measured shift was compared for Lu.", "limits": "There is no silicon channel, gate metal or fixed charge, and the layer was put at the interface by hand. The potentials have no explicit long-range electrostatics. PET-MAD's energies favour large dipoles more than r²SCAN's do, so it probably exaggerates differences between layers. The slab's free faces can set its gap. The melt's height is fixed by an assumed volume for each oxide, which the added thickness mostly repeats.", "note": "This is one small glass. Its step scatters from glass to glass by 0.6 to 1.2 V, depending on the layer, so only the mean of many is a prediction. A state's shares are as the DFT code divides it among the atoms, and another division would give other shares.", "zero_of_the_shifts": "The blank only adds HfO₂ to HfO₂, which should shift nothing, yet its vacuum step lies 0.26 ± 0.05 V from that of the stack with no layer, for an unknown cause. So the zero of these shifts is unsure by about that much, and those from the blank were mostly more negative than the measured ones. This layer's mean shift is negative from the blank and positive from the stack with no layer, so the calculation doesn't show which way it moves a threshold.", "threshold_shift_of_all_cells_V": {"mean": -0.135, "standard_error": 0.084, "cells": 128, "mean_from_the_stack_with_no_layer": 0.13}, "r2SCAN": {"vacuum_step_hafnia_less_silica_eV": -0.774, "slab_gap_eV": 4.35, "highest_filled_state_shares": {"O": 0.96, "Si": 0.0, "Hf": 0.04, "Al": 0.0, "Lu": 0.0}, "lowest_empty_state_shares": {"O": 0.55, "Si": 0.07, "Hf": 0.08, "Al": 0.03, "Lu": 0.27}, "threshold_shift_V": -0.921, "largest_force_left_eV_per_angstrom": 0.063, "dopants": {"Al": {"effective_coordination_number": 4.14, "oxygen_bond_angstrom": 1.78, "share_of_its_oxygens_on_Si": 0.79, "share_of_its_oxygens_on_Hf": 0.21}, "Lu": {"effective_coordination_number": 4.8, "oxygen_bond_angstrom": 2.194, "share_of_its_oxygens_on_Si": 0.33, "share_of_its_oxygens_on_Hf": 0.78}}, "Si_O_Si_bridges": 40, "oxygens_on_one_Si": 16, "O_O_bonds": 0}, "structure_from_the_learned_potentials": {"cell_angstrom": [10.5, 10.5, 29.0], "elements": "O O O O O Si Si O O O O O O O Si O O Si O O O Si Si Si Si O O Si O O O Si O Si O O O O O O O Si O O O Si O Si O O Si Si O O Si O Si O O Si Si O O O Si O Si O O Si O Si O O O O Hf Hf O Hf Hf O O O O O O O O Hf O O Hf Hf O Hf O Hf Hf O O O Hf O Hf Hf O Hf O Hf O O O O Hf O Hf Hf O Hf O Hf O Hf O O O O O O O O O O O O O O O Hf Hf Hf O O Al O O Al O O Lu O Lu Al Lu O O Al O O O O Lu O", "tags": "00010000110000011110000101110100111110010010011010111110110100111001111021121221221111122221212221111121122211212212122211121112221211222121211211111111111111111111", "positions_angstrom": [[8.595, 2.858, 5.34], [7.49, 2.323, 7.65], [4.572, 2.184, 7.934], [5.073, 4.337, 11.967], [8.938, 7.068, 8.591], [7.246, 3.088, 6.241], [4.482, 1.883, 6.345], [7.182, 4.684, 6.524], [7.574, 3.353, 11.839], [5.193, 10.397, 9.333], [0.291, 10.341, 8.004], [3.583, 8.041, 5.888], [9.866, 8.601, 6.298], [5.073, 6.066, 6.452], [10.054, 2.414, 5.942], [10.023, 4.65, 11.64], [2.407, 3.593, 12.753], [4.715, 1.483, 9.36], [5.647, 1.919, 12.836], [5.875, 2.416, 5.661], [7.478, 7.368, 6.49], [3.532, 6.531, 6.492], [8.811, 2.454, 8.572], [5.098, 8.179, 13.616], [6.568, 6.095, 7.027], [8.809, 3.73, 9.513], [3.182, 1.033, 9.823], [1.979, 3.773, 14.333], [2.935, 6.519, 8.013], [3.182, 4.83, 10.288], [10.207, 0.818, 5.604], [3.209, 9.513, 6.476], [8.469, 6.121, 16.568], [9.072, 8.5, 11.306], [1.866, 9.88, 15.963], [1.021, 2.563, 14.844], [8.979, 1.143, 9.495], [2.65, 5.409, 5.678], [6.499, 6.269, 8.648], [5.631, 2.438, 10.256], [4.184, 0.282, 6.1], [2.167, 3.931, 6.219], [0.914, 5.82, 9.616], [8.343, 9.506, 8.117], [10.048, 2.59, 7.552], [7.685, 6.787, 9.626], [9.312, 4.275, 15.213], [9.527, 10.202, 9.014], [7.795, 5.674, 10.774], [0.786, 3.398, 5.516], [3.11, 4.876, 11.974], [1.023, 9.504, 14.578], [9.974, 9.412, 10.33], [3.437, 8.061, 13.52], [0.447, 5.939, 11.17], [2.064, 4.099, 7.854], [3.594, 9.938, 9.505], [5.218, 8.105, 17.931], [1.741, 9.798, 5.88], [8.573, 4.291, 10.99], [8.673, 8.107, 7.322], [3.147, 9.31, 8.078], [10.02, 7.207, 11.616], [7.383, 0.12, 14.446], [8.565, 9.497, 14.237], [3.262, 2.797, 5.815], [2.335, 5.307, 8.924], [7.675, 8.129, 10.547], [8.704, 9.293, 12.636], [5.982, 2.984, 11.728], [8.299, 8.022, 14.88], [0.245, 10.005, 6.414], [3.977, 2.698, 23.593], [5.49, 8.214, 15.178], [10.268, 1.124, 17.694], [1.535, 2.698, 23.654], [6.777, 1.028, 16.552], [2.685, 4.447, 23.228], [9.185, 7.947, 21.639], [10.188, 2.785, 16.276], [0.096, 6.196, 22.129], [9.226, 9.702, 23.59], [5.232, 6.11, 19.939], [7.492, 1.036, 18.526], [3.014, 7.008, 15.971], [7.186, 9.549, 16.848], [1.806, 10.131, 13.305], [9.225, 2.702, 23.592], [6.784, 2.699, 23.647], [2.684, 0.947, 23.227], [6.465, 0.95, 21.829], [0.906, 7.857, 14.432], [7.931, 4.449, 23.221], [9.472, 8.09, 19.394], [1.535, 9.696, 23.652], [0.098, 2.699, 22.124], [9.187, 0.955, 21.636], [9.212, 0.932, 19.507], [4.029, 0.939, 19.485], [8.222, 9.671, 20.002], [10.499, 8.48, 17.739], [5.069, 9.675, 20.084], [2.684, 7.946, 23.23], [1.305, 5.284, 14.672], [7.396, 4.317, 16.168], [5.346, 6.2, 22.119], [6.46, 4.45, 21.83], [7.931, 7.948, 23.222], [5.941, 2.952, 16.945], [5.576, 4.427, 18.808], [3.937, 0.95, 21.642], [5.005, 0.817, 15.363], [6.784, 6.2, 23.645], [3.978, 9.702, 23.599], [6.65, 9.563, 18.803], [3.936, 7.953, 21.642], [3.922, 7.672, 19.509], [7.934, 0.95, 23.219], [1.213, 0.948, 21.838], [0.1, 9.697, 22.123], [2.545, 6.558, 18.87], [9.55, 4.45, 19.325], [3.787, 4.075, 18.028], [5.347, 2.699, 22.12], [7.695, 7.706, 18.57], [10.178, 6.252, 19.921], [2.564, 1.39, 18.221], [1.211, 4.45, 21.842], [1.537, 6.197, 23.66], [3.98, 6.2, 23.596], [7.754, 4.184, 18.641], [6.785, 9.7, 23.647], [3.716, 5.637, 13.388], [0.186, 9.91, 19.874], [9.182, 4.455, 21.637], [3.933, 4.453, 21.64], [9.226, 6.198, 23.601], [8.252, 2.29, 16.123], [1.213, 7.943, 21.841], [1.158, 10.099, 17.944], [5.346, 9.7, 22.124], [6.953, 7.434, 16.646], [10.003, 10.09, 14.762], [6.462, 7.95, 21.83], [5.773, 0.556, 13.809], [2.915, 9.314, 18.579], [3.167, 9.063, 10.771], [5.499, 5.446, 13.305], [5.908, 7.082, 12.822], [10.157, 2.684, 20.009], [3.862, 8.926, 16.485], [1.799, 6.014, 12.062], [9.766, 6.336, 14.95], [3.127, 9.448, 12.441], [2.369, 5.357, 17.203], [0.264, 4.202, 17.641], [4.99, 9.715, 12.944], [2.422, 6.732, 14.29], [5.113, 0.468, 17.858], [5.132, 2.59, 19.89], [3.17, 3.798, 15.424], [6.545, 4.827, 14.498], [3.912, 2.335, 16.677], [6.037, 5.633, 17.147]]}, "structure_after_r2SCAN": {"cell_angstrom": [10.5, 10.5, 29.0], "elements": "O O O O O Si Si O O O O O O O Si O O Si O O O Si Si Si Si O O Si O O O Si O Si O O O O O O O Si O O O Si O Si O O Si Si O O Si O Si O O Si Si O O O Si O Si O O Si O Si O O O O Hf Hf O Hf Hf O O O O O O O O Hf O O Hf Hf O Hf O Hf Hf O O O Hf O Hf Hf O Hf O Hf O O O O Hf O Hf Hf O Hf O Hf O Hf O O O O O O O O O O O O O O O Hf Hf Hf O O Al O O Al O O Lu O Lu Al Lu O O Al O O O O Lu O", "tags": "00010000110000011110000101110100111110010010011010111110110100111001111021121221221111122221212221111121122211212212122211121112221211222121211211111111111111111111", "positions_angstrom": [[8.595, 2.858, 5.34], [7.49, 2.323, 7.65], [4.572, 2.184, 7.934], [5.136, 4.197, 11.888], [8.938, 7.068, 8.591], [7.246, 3.088, 6.241], [4.482, 1.883, 6.345], [7.182, 4.684, 6.524], [7.651, 3.283, 11.816], [5.262, 10.332, 9.221], [0.291, 10.341, 8.004], [3.583, 8.041, 5.888], [9.866, 8.601, 6.298], [5.073, 6.066, 6.452], [10.054, 2.414, 5.942], [10.043, 4.636, 11.668], [2.462, 3.477, 12.63], [4.806, 1.419, 9.321], [5.739, 1.781, 12.767], [5.875, 2.416, 5.661], [7.478, 7.368, 6.49], [3.532, 6.531, 6.492], [8.811, 2.454, 8.572], [5.172, 8.035, 13.503], [6.568, 6.095, 7.027], [8.86, 3.741, 9.495], [3.304, 0.98, 9.874], [2.064, 3.595, 14.227], [2.935, 6.519, 8.013], [3.226, 4.818, 10.242], [10.207, 0.818, 5.604], [3.209, 9.513, 6.476], [8.607, 5.917, 16.366], [9.12, 8.468, 11.272], [1.983, 9.674, 15.863], [1.131, 2.36, 14.711], [8.977, 1.141, 9.495], [2.65, 5.409, 5.678], [6.499, 6.269, 8.648], [5.786, 2.327, 10.191], [4.184, 0.282, 6.1], [2.167, 3.931, 6.219], [0.92, 5.795, 9.619], [8.343, 9.506, 8.117], [10.048, 2.59, 7.552], [7.693, 6.765, 9.628], [9.437, 4.03, 15.068], [9.527, 10.202, 9.014], [7.825, 5.641, 10.764], [0.786, 3.398, 5.516], [3.155, 4.791, 11.917], [1.093, 9.321, 14.514], [10.01, 9.372, 10.285], [3.507, 7.936, 13.459], [0.484, 5.906, 11.177], [2.064, 4.099, 7.854], [3.672, 9.891, 9.492], [5.363, 7.879, 17.797], [1.741, 9.798, 5.88], [8.61, 4.262, 10.983], [8.673, 8.107, 7.322], [3.147, 9.31, 8.078], [10.064, 7.177, 11.606], [7.456, -0.022, 14.386], [8.647, 9.361, 14.185], [3.262, 2.797, 5.815], [2.335, 5.307, 8.924], [7.701, 8.101, 10.553], [8.793, 9.3, 12.577], [6.072, 2.868, 11.68], [8.382, 7.848, 14.71], [0.245, 10.005, 6.414], [4.146, 2.45, 23.461], [5.598, 8.031, 15.051], [10.419, 0.894, 17.575], [1.704, 2.449, 23.522], [6.894, 0.822, 16.456], [2.854, 4.198, 23.096], [9.354, 7.698, 21.507], [10.309, 2.559, 16.155], [0.265, 5.948, 21.997], [9.395, 9.453, 23.458], [5.392, 5.877, 19.806], [7.646, 0.793, 18.406], [3.101, 6.844, 15.888], [7.321, 9.334, 16.714], [1.832, 9.974, 13.228], [9.394, 2.452, 23.46], [6.953, 2.45, 23.515], [2.853, 0.698, 23.095], [6.634, 0.701, 21.696], [0.969, 7.68, 14.334], [8.1, 4.2, 23.089], [9.624, 7.844, 19.266], [1.704, 9.446, 23.52], [0.267, 2.45, 21.991], [9.356, 0.706, 21.504], [9.364, 0.693, 19.383], [4.171, 0.682, 19.361], [8.388, 9.423, 19.874], [10.653, 8.252, 17.626], [5.238, 9.43, 19.957], [2.853, 7.697, 23.097], [1.399, 5.105, 14.582], [7.526, 4.11, 16.032], [5.515, 5.95, 21.987], [6.63, 4.201, 21.698], [8.1, 7.699, 23.089], [6.058, 2.751, 16.823], [5.711, 4.193, 18.678], [4.106, 0.701, 21.51], [5.068, 0.614, 15.267], [6.954, 5.951, 23.513], [4.147, 9.453, 23.467], [6.815, 9.324, 18.676], [4.105, 7.704, 21.51], [4.096, 7.441, 19.391], [8.103, 0.701, 23.087], [1.382, 0.699, 21.706], [0.269, 9.448, 21.991], [2.677, 6.366, 18.779], [9.694, 4.204, 19.217], [3.915, 3.914, 17.892], [5.516, 2.45, 21.988], [7.867, 7.48, 18.405], [10.327, 6.005, 19.786], [2.715, 1.173, 18.098], [1.38, 4.201, 21.71], [1.706, 5.948, 23.528], [4.149, 5.95, 23.464], [7.91, 3.965, 18.502], [6.954, 9.451, 23.515], [3.797, 5.515, 13.313], [0.348, 9.679, 19.754], [9.351, 4.206, 21.505], [4.102, 4.204, 21.507], [9.395, 5.949, 23.469], [8.375, 2.088, 16.045], [1.382, 7.694, 21.708], [1.297, 9.871, 17.849], [5.515, 9.451, 21.992], [7.087, 7.218, 16.499], [10.082, 9.92, 14.751], [6.631, 7.701, 21.698], [5.854, 0.404, 13.724], [3.07, 9.119, 18.496], [3.267, 8.971, 10.726], [5.583, 5.317, 13.209], [5.951, 6.944, 12.671], [10.311, 2.437, 19.881], [4.01, 8.776, 16.385], [1.845, 5.944, 12.052], [9.822, 6.093, 14.684], [3.188, 9.331, 12.399], [2.442, 5.177, 17.117], [0.393, 3.966, 17.517], [5.065, 9.578, 12.849], [2.494, 6.586, 14.22], [5.26, 0.227, 17.74], [5.278, 2.347, 19.742], [3.282, 3.6, 15.281], [6.687, 4.715, 14.361], [4.012, 2.155, 16.575], [6.199, 5.419, 17.033]]}, "run_times": ["melt and quench of 2 cells with the learned potential PET-MAD, 64 runs (164 atoms): 1,995 to 9,779 s each on 4 vCPUs (AMD EPYC, Intel Xeon).", "r²SCAN relaxation, 128 runs (164 atoms): 112 to 1,323 s each on 16 vCPUs (AMD EPYC, Intel Xeon).", "HSE06 single point, 4 runs (164 atoms): 465 to 847 s each on 16 vCPUs (AMD EPYC, Intel Xeon)."]}